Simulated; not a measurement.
{"formula": "Ba4Au3Ge20", "space_group": "Pm-3n", "property": "relaxed structure and ground state", "method": {"name": "B3LYP", "program": "dft", "in_general": "The crystal is relaxed with density functional theory in a plane-wave PAW code, using B3LYP, a hybrid functional that was fitted to molecules, with a fifth of exact exchange, with spin. DFT starts from a learned potential's guess (PET-MAD or PET-OMat) where that lies near the starting structure, and from the starting structure too where the guess goes far. A few collinear magnetic orders are tried wherever a moment survives, and the relaxation keeps the starting symmetry unless such an order lowers it. All this is at 0 K, for perfectly ordered crystals, without zero-point energy, spin–orbit coupling, a Hubbard U or long-range dispersion forces. Here r²SCAN relaxes each crystal first and searches its magnetic orders. B3LYP then relaxes it again on a coarser k-mesh, and its energy is corrected to the usual mesh by the change that r²SCAN shows between the two. In HSE06, where we tested it, that leaves an error of about 2 meV per atom in an insulator, and up to 20 in a metal. Where both functionals give a crystal no moments and a gap of over 0.15 eV, and r²SCAN shows that the coarser mesh displaces its structure, that is corrected in the same way."}, "notes": ["B3LYP began from r²SCAN's result, and ran on a coarser k-mesh. Its energy is corrected to the usual mesh by the change that r²SCAN shows between the two, which in a metal leaves it uncertain by 5 to 20 meV per atom."], "values": {"volume_Å3_per_atom": 25.09, "density_g_per_cm3": 6.36, "formation_energy_eV_per_atom": -0.305, "band_gap_eV": 0.0, "magnetic_order": "none"}, "structure": {"cell": {"a": 11.065}, "sites": [["Ba", "2a", 0, 0, 0], ["Ba", "6c", 0.25, 0, 0.5], ["Au", "6d", 0.25, 0.5, 0], ["Ge", "16i", 0.1834, 0.1834, 0.1834], ["Ge", "24k", 0, 0.1166, 0.3075]], "relaxed_in": "B3LYP", "starting_structure": "a calculated one from the Materials Project", "before_relaxation": {"space_group": "Pm-3n", "cell": {"a": 11.004}, "sites": [["Ba", "2a", 0, 0, 0], ["Ba", "6c", 0.25, 0, 0.5], ["Au", "6d", 0.25, 0.5, 0], ["Ge", "16i", 0.1831, 0.1831, 0.1831], ["Ge", "24k", 0, 0.1167, 0.3086]]}}, "notes_on_the_results": {"notes": ["Relaxed Ba₄Au₃Ge₂₀: space group Pm-3n, 54 atoms in the primitive cell, 25.09 Å³ per atom, 6.36 g/cm³", "Neighbours: Ba1 has 20 Ge (8 at 3.52 and 12 at 3.64 Å). Ba2 has 16 Ge (8 at 3.72 and 8 at 4.11 Å) and 4 Au at 3.91 Å [4 more Ge at 4.29 Å]. Au has 4 Ge at 2.59 Å and 4 Ba at 3.91 Å. Ge1 has 4 Ge (1 at 2.55 and 3 at 2.56 Å), 4 Ba (1 at 3.52 and 3 at 4.11 Å) and 3 Au at 4.11 Å [9 more Ge at 4.06 to 4.14 Å]. Ge2 has 3 Ge (2 at 2.56 and 1 at 2.58 Å), 1 Au at 2.59 Å and 3 Ba (1 at 3.64 and 2 at 3.72 Å) [1 more Ba at 4.29 Å].", "Formation energy: −0.305 eV per atom, from bcc Ba (space group Im-3m), fcc Au (space group Fm-3m) and Ge (space group Fd-3m).", "Magnetism: no moments.", "r²SCAN had relaxed the crystal to 23.58 Å³ per atom.", "Band gap (B3LYP): none, so it is a metal."]}, "run_times": {"this_calculation": ["The learned potential PET-MAD, first guess at the structure, which DFT may not use (54 atoms): 13 s on 4 vCPUs (AMD EPYC).", "r²SCAN single point, 3 runs (54 atoms): from 29 s to 42 s (both of those: 5×5×5 k-mesh) on 16 vCPUs, summing to 1.8 min.", "r²SCAN single point (54 atoms, 4 k-points): 45 s on 4 vCPUs (AMD EPYC).", "r²SCAN relaxation (54 atoms, 32 k-points, 3 steps): 24 s on 16 vCPUs (AMD EPYC).", "B3LYP relaxation (54 atoms, 4 k-points, 4 steps): 13 min on 32 vCPUs (AMD EPYC).", "Together these used 7.3 vCPU-hours."]}}